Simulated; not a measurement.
{"formula": "Ba2SiTe2S2", "space_group": "P2_1/m", "property": "band gap", "method": {"name": "HSE06, without phonons or spin–orbit coupling, but for the values that name the coupling", "program": "dft", "known_error": "In our tests on 150 semiconductors to which it gave 1 to 4 eV, HSE06 missed the measured gap by 0.3 eV on average, and was up to about 1 eV too narrow in ionic ones."}, "notes": ["The change that spin–orbit coupling makes to the gap is from HSE06 made self-consistent with it.", "In our tests on 16 gaps under 4 eV, HSE06 with the coupling was 0.2 eV narrower than measured on average, and it can be 1 eV narrower in an ionic crystal.", "Coordinates of k are in the reciprocal axes of the conventional cell."], "structure": {"cell": {"a": 7.223, "b": 6.99, "c": 9.173, "beta": 108.55}, "sites": [["Ba", "2e", 0.2069, 0.25, 0.0474], ["Ba", "2e", 0.2251, 0.25, 0.5578], ["Si", "2e", 0.7971, 0.25, 0.2035], ["Te", "2e", 0.6079, 0.25, 0.3906], ["Te", "2e", 0.6268, 0.25, 0.9188], ["S", "4f", 0.0148, 0.5082, 0.7459]], "relaxed_in": "r²SCAN+rVV10", "starting_structure": "a calculated one from the Open Quantum Materials Database"}, "values": {"band_gap_eV": 2.29, "gap_type": "indirect", "valence_top_at": "Γ", "conduction_bottom_at": "zone-boundary point k = (0.5, 0, 0)", "least_direct_gap_eV": 2.55, "least_direct_gap_at": "zone-boundary point k = (0.5, 0, 0)", "band_gap_with_spin_orbit_eV": 2.16, "least_direct_gap_with_spin_orbit_eV": 2.42}, "ground_state": {"method": "r²SCAN+rVV10", "program": "dft", "energy_above_hull_meV_per_atom": 0, "band_gap_eV": 1.85, "band_gap_with_spin_orbit_eV": 1.74, "magnetic_order": "none"}, "run_times": {"this_property": ["HSE06 single point with band energies, 2 runs (14 atoms): 14 s (12 k-points, bands at 1 k-point) and 23 s (24 k-points, bands at 2 k-points) on 16 vCPUs (AMD EPYC).", "HSE06+SOC single point with band energies (14 atoms, 12 k-points, bands at 1 k-point): 78 s on 32 vCPUs (AMD EPYC).", "Together these used 51 vCPU-minutes."]}}